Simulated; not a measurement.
{"conductor": "W (bcc)", "boundary": "Σ3 (55-4)/(-1-18)[1-10] asymmetric tilt boundary", "disorientation_deg": 60.0, "series": ["The resistance of grain boundaries in W (bcc): the misorientation of the (111) twin, on other planes through [1-10]", "The resistance of the Σ3 (55-4)/(-1-18)[1-10] asymmetric tilt boundary in cubic conductors"], "method": "Landauer transmission at zero bias between two semi-infinite perfect crystals, from plane-wave PAW DFT in our DFT code, in r²SCAN, PBEsol, LAK (the meta-GGA of Lebeda, Aschebrock and Kümmel) and PBEsol+SOC (with spin–orbit coupling), all on one structure. The junction's potential comes from a slab of 128 atoms, with about 15 Å or more of each crystal, k-points that span 38 Å or more, a Gaussian smearing of 0.1 eV and no search for lower electronic states. Each crystal's potential comes from a bulk run of its own. The plane waves fade out smoothly around 330 eV in r²SCAN, 330 eV in PBEsol, 570 eV in LAK and 330 eV in PBEsol+SOC. The conductance per area, G, is averaged over the electrons' energies at 300 K, with the atoms at rest, and is summed over 424 inequivalent k-points in r²SCAN, which the program refined. With G₁ and G₂ the perfect crystals' ballistic conductances, the specific resistance is 1/G − (1/G₁ + 1/G₂)/2, a formula that takes the arriving electrons' directions to be randomised. 1 fΩ m² is 10⁻¹⁵ Ω m². In r²SCAN, PBEsol, LAK and PBEsol+SOC we left out the program's second self-consistent run, at 300 K and on refined k-points.", "structure_found_by": "The clean boundary is flat, ordered and at 0 K. 1,788 trials on interatomic potentials, ranked by the learned potential PET-MAD, proposed its forms. r²SCAN relaxed the best in a periodic bicrystal, whose boundaries are about 14 Å apart, and this is the lowest that ended soundly, or the simplest that ties with it. It was then set between two perfect crystals at r²SCAN's lattice, which were held at the offset of that bicrystal's grains, and r²SCAN relaxed the 20 Å between them again, in a slab with about 7 Å or more of each.", "tests": "On 15 ordered grain boundaries in 11 conductors, 25 Å of each crystal in the slab changed the resistance by at most 0.5%. Relaxing a region about 10 Å thicker around each of those boundaries changed its resistance by at most 2%. As a second code, SIESTA with TBtrans repeated 200 of our smaller ordered boundaries in PBEsol, on the same structures and by the same formula. Of those, 95 had a guest, and 183 were drawn at random. It gave no result on 2 more. Our DFT code's whole resistance differed from SIESTA's by a median 1.3%, and by at most 20%.", "lab_check": "This method missed its lab check. As a share of what measured polycrystals show for each boundary crossed, which is itself uncertain by up to twofold, the median resistance of clean coincidence boundaries was about 90% in Al, 20% in Cu and 20% in Ni. Against less certain measurements it was about 50% in Au and 80% in Mo. Aluminium's coherent twin resisted 9 times as much as in its one measurement, in each of two programs. Earlier studies by this method missed too, as real boundaries in bulk metals resisted more than the calculated ones.", "doubts": ["Some of these results are doubtful; see the notes after them."], "results": {"r²SCAN": {"specific_resistance_fOhm_m2": 1.27, "conductance_per_fOhm_m2": 0.4106, "perfect_crystal's_ballistic_conductance_per_fOhm_m2": {"lower grain": 0.841, "upper grain": 0.88}, "percent_of_channels_reflected": {"lower grain": 51.2, "upper grain": 53.3}, "percent_that_must_reflect_for_want_of_a_channel_at_the_same_wavevector_of_this_cell": {"lower grain": 7.0, "upper grain": 12.0}, "program's_estimate_of_the_k_sum's_error_in_the_conductance_percent": 0.8}, "PBEsol": {"specific_resistance_fOhm_m2": 1.19, "conductance_per_fOhm_m2": 0.4446, "perfect_crystal's_ballistic_conductance_per_fOhm_m2": {"lower grain": 0.927, "upper grain": 0.961}, "percent_of_channels_reflected": {"lower grain": 52.1, "upper grain": 53.7}, "percent_that_must_reflect_for_want_of_a_channel_at_the_same_wavevector_of_this_cell": {"lower grain": 8.0, "upper grain": 12.0}, "program's_estimate_of_the_k_sum's_error_in_the_conductance_percent": 0.8}, "LAK": {"specific_resistance_fOhm_m2": 1.54, "conductance_per_fOhm_m2": 0.3494, "perfect_crystal's_ballistic_conductance_per_fOhm_m2": {"lower grain": 0.735, "upper grain": 0.776}, "percent_of_channels_reflected": {"lower grain": 52.5, "upper grain": 55.0}, "percent_that_must_reflect_for_want_of_a_channel_at_the_same_wavevector_of_this_cell": {"lower grain": 7.0, "upper grain": 12.0}, "program's_estimate_of_the_k_sum's_error_in_the_conductance_percent": 0.7}, "PBEsol+SOC": {"specific_resistance_fOhm_m2": 1.42, "conductance_per_fOhm_m2": 0.3744, "perfect_crystal's_ballistic_conductance_per_fOhm_m2": {"lower grain": 0.789, "upper grain": 0.814}, "percent_of_channels_reflected": {"lower grain": 52.5, "upper grain": 54.0}, "percent_that_must_reflect_for_want_of_a_channel_at_the_same_wavevector_of_this_cell": {"lower grain": 12.0, "upper grain": 14.0}, "program's_estimate_of_the_k_sum's_error_in_the_conductance_percent": 0.8}}, "range_across_methods_as_percent_of_their_mean": 25.6, "resistivity_that_one_such_boundary_across_a_line_every_10_nm_would_add_uOhm_cm": {"r²SCAN": 12.7, "PBEsol": 11.9, "LAK": 15.4, "PBEsol+SOC": 14.2}, "copper_calculated_likewise": {"boundary": "Σ5 (210)[001] symmetric tilt boundary", "specific_resistance_fOhm_m2": {"r²SCAN": 0.142, "PBEsol": 0.14, "LAK": 0.146}, "this_boundary's_over_that": {"r²SCAN": 8.9, "PBEsol": 8.5, "LAK": 11}}, "the_boundary": {"about": "In r²SCAN, for the clean boundary in the periodic bicrystal. A bond joins atoms within 3.83 Å. An atom is disturbed if its neighbours lie, as a root mean square, over a tenth of the shortest bond from their places in either grain.", "lattice_constants_A": [3.169, 3.169, 3.169], "energy_J_m2": 1.548, "excess_volume_A3_per_A2": 0.15, "repeat's_area_A2": 40.8, "the_boundary's_plane_is": "no mirror or glide plane", "disturbed_atoms_per_nm2": 27.0, "net_bonds_missing_per_nm2": 9.8, "shortest_distances_A": {"bicrystal": {"W–W": 2.55}, "bulk": {"W–W": 2.74}}}, "its_electrons": {"method": "r²SCAN", "percent_reflected_at_0.15_eV_below_the_Fermi_level_at_it_and_0.15_eV_above": [53, 52, 54], "least_and_most_Bader_charge_e": {"between_the_crystals": {"W": [-0.13, 0.11]}, "in_the_lower_crystal": {"W": 0.01}}}, "structure": {"repeat_in_the_plane_A": [[4.4816, 0.0, 0.0], [-2.2408, 9.1022, 0.0]], "lower_crystal": {"fills_the_heights_below_A": 3.143, "vectors_A": [[-4.4816, 0.0, 0.0], [2.2408, -9.1022, 0.0], [2.2408, -3.8616, 0.3901]], "atoms_A": [["W", 1.12, 1.931, 6.069]]}, "atoms_between_A": [["W", 1.12, 1.658, 3.338], ["W", 1.12, 6.897, 3.726], ["W", 3.361, 3.032, 4.121], ["W", -1.12, 8.273, 4.507], ["W", 1.12, 4.412, 4.895], ["W", 3.361, 0.55, 5.287], ["W", -1.12, 5.79, 5.674], ["W", 1.12, 1.926, 6.068], ["W", 1.12, 7.168, 6.46], ["W", 3.361, 3.306, 6.844], ["W", -1.12, 8.548, 7.239], ["W", 1.12, 4.685, 7.633], ["W", 3.361, 0.823, 8.019], ["W", -1.12, 6.067, 8.411], ["W", 1.12, 2.205, 8.798], ["W", 1.12, 7.438, 9.187], ["W", 3.361, 3.583, 9.569], ["W", -1.12, 8.826, 9.972], ["W", 1.12, 4.959, 10.365], ["W", 3.361, 1.103, 10.715], ["W", -1.12, 6.349, 11.126], ["W", 1.12, 2.479, 11.556], ["W", 1.12, 7.704, 11.918], ["W", 3.361, 3.926, 12.28], ["W", -1.12, 9.059, 12.706], ["W", 1.12, 5.235, 13.087], ["W", 3.361, 1.606, 13.368], ["W", -1.12, 6.504, 13.945], ["W", 1.12, 8.445, 14.528], ["W", 1.12, 1.687, 14.856], ["W", 3.361, 3.955, 15.122], ["W", 1.12, 6.092, 15.672], ["W", -1.12, 8.334, 16.012], ["W", 3.361, 1.436, 16.369], ["W", 1.12, 3.632, 16.699], ["W", -1.12, 5.82, 17.146], ["W", 1.12, 8.043, 17.573], ["W", 1.12, 1.151, 17.938], ["W", 3.361, 3.355, 18.309], ["W", 1.12, 5.55, 18.717], ["W", -1.12, 7.765, 19.104], ["W", 3.361, 0.875, 19.493], ["W", 1.12, 3.081, 19.858], ["W", -1.12, 5.283, 20.269], ["W", 1.12, 7.493, 20.666], ["W", 1.12, 0.599, 21.048], ["W", 3.361, 2.804, 21.436], ["W", 1.12, 5.01, 21.831], ["W", -1.12, 7.216, 22.217], ["W", 3.361, 0.321, 22.613], ["W", 1.12, 2.531, 22.998], ["W", -1.12, 4.735, 23.39]], "upper_crystal": {"fills_the_heights_above_A": 23.582, "vectors_A": [[4.4816, 0.0, 0.0], [2.2408, 9.1022, 0.0], [2.2408, 2.2066, 0.3901]], "atoms_A": [["W", 3.361, 5.286, 20.267]]}}, "notes_on_the_results": {"doubts": ["In the transmission's longer slab r²SCAN leaves a force of 0.11 eV/Å on a relaxed atom."]}, "run_times": ["r²SCAN relaxation between two leads, in our DFT code (88 atoms): 250 s on 32 vCPUs (Intel Xeon).", "r²SCAN transmission in our DFT code (128 atoms): 107 s on one H100.", "PBEsol transmission in our DFT code (128 atoms): 102 s on one H100.", "LAK transmission in our DFT code (128 atoms): 126 s on one H100.", "PBEsol+SOC transmission in our DFT code (128 atoms): 589 s on one H100."]}